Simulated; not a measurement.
{"material": "NiGa on CdTe(110)", "family": "semiconductors under one contact", "design": {"semiconductor": "CdTe", "face": "(110)", "contact": "NiGa"}, "name": "NiGa on CdTe(110)", "semiconductor": "CdTe", "semiconductor_face": "(110)", "contact": "NiGa", "contact_structure": "CsCl type", "contact_space_group": "Pm-3m", "spin": "none, so any magnetic order is left out", "terminating_element": null, "segregated_element": null, "method": "Periodic cells of alternating semiconductor and contact, each with two interfaces and its own orientation of the contact, which takes the strain. The learned potential PET-MAD chose each cell's endings and arrangement. Our DFT code then relaxed all but the semiconductor's middle in r²SCAN (PAW, 480 eV). A barrier joins r²SCAN's Fermi level to the bulk's HSE06 band edges through the electrostatic potential in that middle, with spin–orbit coupling in the valence edge. It and the interface energy are means of the cell's two interfaces. The interface energy is against the bulk semiconductor and the strained contact, whose strain energy is the learned potential's, at the chemical potentials given, which are in the middle of any range that is left free, and against the pure element for any added atoms. That with no reservoir has each cell at the potentials that favour it least, of those that the two crystals allow. A relaxation has settled once its forces are under 0.12 eV/Å and the next step promises under 0.03 eV, or once they are under 0.35 eV/Å and two steps have gained under 0.03 eV.", "check_against_measurements": {"summary": "The calculated electron barriers were compared with 84 published values, for cleanly laid metals and a few silicides on 16 semiconductors, and their difference between two semiconductors under one contact was 0.42 eV off (root mean square), or 0.38 eV without two partly finished cases. Diamond, SiC, GaN and ZnO were then set aside, as their barriers had been 0.6 to 1.2 eV off in separate checks of changing the contact, and on the other eleven it was 0.30 eV off, against 0.58 eV for predicting none, with barriers that were 0.16 eV too low on average, and nearly 0.4 eV on ZnS, ZnTe and CdTe. The difference between two contacts on one III–V crystal was worse than predicting none, and so was that between two nitrides or other such compounds on Si or Ge. On Ge, counting a later comparison, six of the seven contacts that were calculated under 0.35 eV measure 0.49 to 0.60. The ordered alloys, InAs, GaSb, AlSb, AlP, BP, BAs, BeTe, CdSe, the polar faces of CdS, compound contacts on any of these but Si and Ge, hole barriers, interface energies and the effect of changing the face are unchecked.", "properties": {"electron barrier": {"bar": "missed, with an error in a change of 0.42 eV, against a bar of 0.40 and 1.50 for predicting no change, once two partly finished cases are counted", "least_change_taken_as_resolved": "0.45 eV"}}, "failed": {"a barrier's change between two contacts on one III–V crystal": "an error in a change of 0.22 eV, against a bar of 0.40 and 0.17 for predicting no change", "a barrier's change between two nitrides or other such compounds on Si or Ge": "an error in a change of 0.36 eV, against a bar of 0.40 and 0.26 for predicting no change"}}, "notes": ["every interface is clean and at 0 K; the search lets the outer 3 to 4 Å of each crystal mix, which for a reactive metal can take up most or all of the contact, as that may be only 11 Å thick", "the search is short and can miss the lowest arrangement, and the barriers have no image lowering or band bending", "the k-mesh is shifted to leave out the zone's centre, so states at a band's very edge aren't sampled; a negative barrier means that the Fermi level lies in the band, and its size is rough", "VASP supplied the band edges' small steps from the k-mesh to the true extrema, and the spin–orbit shift"], "caution": "Some of these results are doubtful; see the notes after them.", "electron_barrier_eV": 0.22, "hole_barrier_eV": 1.02, "hse06_band_gap_eV": 1.24, "interface_energy_J_per_m2": 1.01, "interface_energy_with_no_reservoir_J_per_m2": 1.22, "values_are": "means over the cells", "cells_without_a_result": 0, "barrier_standard_error_eV": 0.08, "barrier_standard_error_is": "from the 0.14 eV by which such a contact's cells usually scatter", "chemical_potentials_against_the_elements_eV": {"Cd": -0.57, "Te": -0.57, "Ni": -0.36, "Ga": -0.36}, "cells": [{"contact_face": "(210)", "contact_strains_percent": [1.9, -3.3], "area_angstrom2": 91.3, "formula": "Cd36Ga50Ni45Te36", "electron_barrier_eV": 0.19, "hole_barrier_eV": 1.05, "interface_energy_J_per_m2": 0.94, "rough_electron_barriers_at_the_semiconductors_upper_and_lower_faces_from_the_field_in_its_middle_eV": [0.34, 0.05], "k_mesh": [4, 2, 1], "largest_force_eV_per_angstrom": 0.054, "relaxation_settled": true, "thickest_mixed_layer_angstrom": 0.0, "contact_atoms": 95, "contact_atoms_over_3.6_angstrom_from_the_semiconductors": 66, "structure_from_the_learned_potential": {"lattice_angstrom": [[0.0, 6.561, 0.0], [-13.917, 0.0, 0.0], [-2.961, 1.077, 41.139]], "species": ["Ni", "Ni", "Ni", "Ni", "Ni", "Ga", "Ga", "Ga", "Ga", "Ga", "Ni", "Ni", "Ni", "Ni", "Ni", "Ga", "Ga", "Ga", "Ga", "Ga", "Ni", "Ni", "Ni", "Ni", "Ni", "Ga", "Ga", "Ga", "Ga", "Ga", "Cd", "Cd", "Cd", "Te", "Te", "Te", "Te", "Te", "Te", "Cd", "Cd", "Cd", "Cd", "Te", "Cd", "Te", "Cd", "Te", "Te", "Te", "Te", "Cd", "Cd", "Cd", "Te", "Te", "Te", "Cd", "Cd", "Cd", "Te", "Te", "Te", "Cd", "Cd", "Cd", "Te", "Te", "Te", "Cd", "Cd", "Cd", "Te", "Te", "Te", "Cd", "Cd", "Cd", "Te", "Te", "Te", "Cd", "Cd", "Cd", "Te", "Te", "Te", "Cd", "Cd", "Cd", "Cd", "Cd", "Cd", "Te", "Te", "Te", "Te", "Te", "Te", "Cd", "Cd", "Cd", "Ga", "Ga", "Ga", "Ga", "Ga", "Ni", "Ni", "Ni", "Ni", "Ni", "Ga", "Ga", "Ga", "Ga", "Ga", "Ni", "Ni", "Ni", "Ni", "Ni", "Ga", "Ga", "Ga", "Ga", "Ga", "Ni", "Ni", "Ni", "Ni", "Ni", "Ga", "Ga", "Ga", "Ga", "Ga", "Ni", "Ni", "Ni", "Ni", "Ni", "Ga", "Ga", "Ga", "Ga", "Ga", "Ni", "Ni", "Ni", "Ni", "Ni", "Ga", "Ga", "Ga", "Ga", "Ga", "Ni", "Ni", "Ni", "Ni", "Ni", "Ga", "Ga", "Ga", "Ga", "Ga"], "cartesian_positions_angstrom": [[-1.667, 4.279, -19.24], [-4.446, 4.304, -19.226], [-12.794, 4.299, -19.228], [-7.23, 4.29, -19.22], [-10.013, 4.304, -19.218], [-0.27, 6.264, -18.652], [-8.61, 6.26, -18.616], [-11.41, 6.28, -18.615], [-3.063, 6.249, -18.602], [-5.834, 6.252, -18.588], [-1.675, 1.624, -17.912], [-7.212, 1.625, -17.904], [-12.795, 1.673, -17.852], [-10.03, 1.674, -17.841], [-4.418, 1.679, -17.762], [-0.274, 3.575, -17.242], [-5.832, 3.588, -17.224], [-8.629, 3.585, -17.218], [-11.409, 3.606, -17.117], [-3.04, 3.583, -17.103], [-1.634, 5.517, -16.769], [-10.02, 5.599, -16.736], [-12.817, 5.569, -16.726], [-4.439, 5.533, -16.674], [-7.252, 5.509, -16.643], [-8.612, 0.883, -15.968], [-0.28, 0.834, -15.975], [-5.825, 0.865, -15.948], [-3.041, 0.782, -15.902], [-11.418, 0.809, -15.872], [-0.097, 4.55, -14.552], [-5.736, 4.709, -14.521], [-9.013, 4.635, -14.502], [-11.416, 2.766, -14.082], [-1.674, 1.93, -13.892], [-7.156, 1.971, -13.842], [-4.632, 4.965, -11.844], [-13.884, 5.064, -11.679], [-9.197, 5.075, -11.628], [-2.263, 3.438, -11.43], [-11.548, 3.476, -11.302], [-6.943, 3.438, -11.217], [-4.631, 6.532, -9.401], [-2.367, 1.664, -9.271], [-0.034, 0.082, -9.298], [-11.605, 1.659, -9.203], [-9.274, 0.08, -9.235], [-6.915, 1.613, -9.149], [-0.018, 4.952, -7.003], [-9.274, 4.927, -6.975], [-4.618, 4.962, -7.02], [-11.614, 3.329, -6.894], [-6.923, 3.338, -6.876], [-2.324, 3.294, -6.92], [-11.598, 1.64, -4.639], [-6.959, 1.64, -4.639], [-2.32, 1.64, -4.639], [-9.278, 0.0, -4.639], [-4.639, 0.0, -4.639], [0.0, 0.0, -4.639], [-9.278, 4.92, -2.32], [-4.639, 4.92, -2.32], [0.0, 4.92, -2.32], [-6.959, 3.28, -2.32], [-2.32, 3.28, -2.32], [-11.598, 3.28, -2.32], [-6.959, 1.64, 0.0], [-2.32, 1.64, 0.0], [-11.598, 1.64, 0.0], [-4.639, 0.0, 0.0], [0.0, 0.0, 0.0], [-9.278, 0.0, 0.0], [-4.639, 4.92, 2.32], [0.0, 4.92, 2.32], [-9.278, 4.92, 2.32], [-2.32, 3.28, 2.32], [-11.598, 3.28, 2.32], [-6.959, 3.28, 2.32], [-2.32, 1.64, 4.639], [-11.598, 1.64, 4.639], [-6.959, 1.64, 4.639], [0.0, 0.0, 4.639], [-9.278, 0.0, 4.639], [-4.639, 0.0, 4.639], [0.016, 4.899, 6.93], [-9.286, 4.899, 6.929], [-4.634, 4.883, 6.926], [-11.592, 3.247, 6.99], [-6.971, 3.276, 6.958], [-2.295, 3.274, 6.96], [-4.631, 0.053, 9.134], [-9.257, -0.008, 9.22], [-13.922, -0.009, 9.221], [-2.319, 1.655, 9.321], [-6.945, 1.655, 9.318], [-11.591, 1.619, 9.355], [-0.038, 4.694, 11.373], [-9.222, 4.696, 11.372], [-4.635, 4.959, 11.465], [-6.908, 2.834, 11.909], [-2.354, 2.834, 11.912], [-11.589, 2.716, 12.0], [-8.818, 6.376, 13.395], [-0.431, 6.376, 13.396], [-3.262, 6.362, 13.484], [-5.99, 6.362, 13.484], [-11.584, 6.376, 13.59], [-7.399, 1.645, 14.168], [-1.851, 1.644, 14.171], [-10.197, 1.669, 14.218], [-12.971, 1.669, 14.218], [-4.625, 1.659, 14.264], [-0.459, 3.6, 14.664], [-8.791, 3.599, 14.663], [-3.233, 3.613, 14.679], [-6.019, 3.611, 14.684], [-11.583, 3.632, 14.693], [-7.414, 5.532, 15.325], [-1.837, 5.532, 15.325], [-10.162, 5.53, 15.425], [-13.005, 5.532, 15.429], [-4.627, 5.548, 15.466], [-8.796, 0.938, 16.096], [-0.454, 0.939, 16.099], [-6.022, 0.939, 16.125], [-3.227, 0.938, 16.126], [-11.582, 0.938, 16.134], [-4.625, 2.922, 16.724], [-10.191, 2.91, 16.725], [-12.973, 2.911, 16.724], [-1.845, 2.89, 16.73], [-7.407, 2.886, 16.736], [-6.036, 4.836, 17.362], [-8.783, 4.834, 17.357], [-11.581, 4.838, 17.364], [-0.464, 4.836, 17.358], [-3.215, 4.839, 17.36], [-7.415, 0.212, 18.05], [-10.18, 0.202, 18.046], [-12.98, 0.202, 18.046], [-1.835, 0.214, 18.058], [-4.627, 0.199, 18.046], [-6.016, 2.19, 18.658], [-8.804, 2.191, 18.658], [-11.577, 2.185, 18.656], [-0.442, 2.195, 18.651], [-3.238, 2.192, 18.655], [-7.41, 4.127, 19.337], [-10.193, 4.132, 19.333], [-12.968, 4.129, 19.332], [-1.838, 4.132, 19.331], [-4.628, 4.131, 19.336], [-6.018, 6.078, 19.982], [-8.802, 6.078, 19.988], [-11.58, 6.085, 19.984], [-0.443, 6.08, 19.989], [-3.233, 6.082, 19.98], [-7.411, 1.492, 20.594], [-10.181, 1.509, 20.611], [-12.97, 1.509, 20.587], [-1.834, 1.511, 20.582], [-4.638, 1.508, 20.586], [-6.034, 3.424, 21.316], [-8.781, 3.426, 21.308], [-11.587, 3.431, 21.301], [-0.446, 3.432, 21.308], [-3.228, 3.427, 21.289]]}, "structure_relaxed_in_r2scan": {"lattice_angstrom": [[0.0, 6.561, 0.0], [-13.917, 0.0, 0.0], [-2.972, 1.077, 41.142]], "species": ["Ni", "Ni", "Ni", "Ni", "Ni", "Ga", "Ga", "Ga", "Ga", "Ga", "Ni", "Ni", "Ni", "Ni", "Ni", "Ga", "Ga", "Ga", "Ga", "Ga", "Ni", "Ni", "Ni", "Ni", "Ni", "Ga", "Ga", "Ga", "Ga", "Ga", "Cd", "Cd", "Cd", "Te", "Te", "Te", "Te", "Te", "Te", "Cd", "Cd", "Cd", "Cd", "Te", "Cd", "Te", "Cd", "Te", "Te", "Te", "Te", "Cd", "Cd", "Cd", "Te", "Te", "Te", "Cd", "Cd", "Cd", "Te", "Te", "Te", "Cd", "Cd", "Cd", "Te", "Te", "Te", "Cd", "Cd", "Cd", "Te", "Te", "Te", "Cd", "Cd", "Cd", "Te", "Te", "Te", "Cd", "Cd", "Cd", "Te", "Te", "Te", "Cd", "Cd", "Cd", "Cd", "Cd", "Cd", "Te", "Te", "Te", "Te", "Te", "Te", "Cd", "Cd", "Cd", "Ga", "Ga", "Ga", "Ga", "Ga", "Ni", "Ni", "Ni", "Ni", "Ni", "Ga", "Ga", "Ga", "Ga", "Ga", "Ni", "Ni", "Ni", "Ni", "Ni", "Ga", "Ga", "Ga", "Ga", "Ga", "Ni", "Ni", "Ni", "Ni", "Ni", "Ga", "Ga", "Ga", "Ga", "Ga", "Ni", "Ni", "Ni", "Ni", "Ni", "Ga", "Ga", "Ga", "Ga", "Ga", "Ni", "Ni", "Ni", "Ni", "Ni", "Ga", "Ga", "Ga", "Ga", "Ga", "Ni", "Ni", "Ni", "Ni", "Ni", "Ga", "Ga", "Ga", "Ga", "Ga"], "cartesian_positions_angstrom": [[-1.667, 4.333, -19.234], [-4.434, 4.367, -19.238], [-12.78, 4.362, -19.226], [-7.217, 4.356, -19.217], [-10.02, 4.355, -19.221], [-0.269, 6.293, -18.647], [-8.616, 6.292, -18.627], [-11.403, 6.314, -18.607], [-3.05, 6.274, -18.592], [-5.818, 6.286, -18.594], [-1.661, 1.615, -17.868], [-7.214, 1.618, -17.872], [-12.783, 1.67, -17.82], [-10.033, 1.672, -17.819], [-4.412, 1.666, -17.779], [-0.273, 3.57, -17.283], [-5.817, 3.575, -17.264], [-8.622, 3.582, -17.265], [-11.403, 3.602, -17.145], [-3.043, 3.577, -17.108], [-1.618, 5.508, -16.753], [-10.003, 5.572, -16.736], [-12.812, 5.543, -16.726], [-4.448, 5.512, -16.68], [-7.246, 5.504, -16.673], [-8.615, 0.859, -15.991], [-0.262, 0.808, -15.984], [-5.812, 0.852, -15.967], [-3.049, 0.767, -15.923], [-11.405, 0.782, -15.871], [-0.109, 4.483, -14.59], [-5.735, 4.696, -14.562], [-9.114, 4.541, -14.539], [-11.448, 2.69, -14.007], [-1.656, 1.887, -13.89], [-7.163, 1.988, -13.865], [-4.637, 4.941, -11.826], [-13.88, 5.08, -11.669], [-9.227, 5.078, -11.619], [-2.242, 3.44, -11.456], [-11.568, 3.472, -11.274], [-6.972, 3.44, -11.242], [-4.633, 6.523, -9.428], [-2.367, 1.665, -9.269], [-0.042, 0.072, -9.309], [-11.608, 1.648, -9.172], [-9.27, 0.074, -9.256], [-6.917, 1.616, -9.154], [-0.023, 4.953, -6.989], [-9.271, 4.933, -6.966], [-4.62, 4.968, -7.012], [-11.614, 3.336, -6.901], [-6.925, 3.336, -6.895], [-2.332, 3.292, -6.937], [-11.598, 1.64, -4.639], [-6.959, 1.64, -4.639], [-2.32, 1.64, -4.639], [-9.278, 0.0, -4.639], [-4.639, 0.0, -4.639], [0.0, 0.0, -4.639], [-9.278, 4.92, -2.32], [-4.639, 4.92, -2.32], [0.0, 4.92, -2.32], [-6.959, 3.28, -2.32], [-2.32, 3.28, -2.32], [-11.598, 3.28, -2.32], [-6.959, 1.64, 0.0], [-2.32, 1.64, 0.0], [-11.598, 1.64, 0.0], [-4.639, 0.0, 0.0], [0.0, 0.0, 0.0], [-9.278, 0.0, 0.0], [-4.639, 4.92, 2.32], [0.0, 4.92, 2.32], [-9.278, 4.92, 2.32], [-2.32, 3.28, 2.32], [-11.598, 3.28, 2.32], [-6.959, 3.28, 2.32], [-2.32, 1.64, 4.639], [-11.598, 1.64, 4.639], [-6.959, 1.64, 4.639], [0.0, 0.0, 4.639], [-9.278, 0.0, 4.639], [-4.639, 0.0, 4.639], [0.02, 4.907, 6.918], [-9.29, 4.906, 6.916], [-4.633, 4.892, 6.913], [-11.594, 3.246, 7.012], [-6.972, 3.29, 6.97], [-2.296, 3.288, 6.972], [-4.63, 0.054, 9.148], [-9.258, -0.001, 9.224], [-13.918, -0.005, 9.23], [-2.314, 1.655, 9.293], [-6.944, 1.655, 9.289], [-11.589, 1.624, 9.357], [-0.024, 4.709, 11.358], [-9.207, 4.712, 11.35], [-4.628, 5.0, 11.484], [-6.929, 2.788, 11.925], [-2.307, 2.79, 11.927], [-11.562, 2.744, 12.025], [-8.823, 6.377, 13.404], [-0.432, 6.377, 13.409], [-3.254, 6.377, 13.504], [-5.997, 6.385, 13.493], [-11.585, 6.396, 13.636], [-7.404, 1.65, 14.173], [-1.845, 1.65, 14.174], [-10.206, 1.69, 14.204], [-12.962, 1.69, 14.205], [-4.625, 1.673, 14.28], [-0.466, 3.602, 14.694], [-8.785, 3.602, 14.685], [-3.225, 3.616, 14.7], [-6.027, 3.616, 14.7], [-11.583, 3.628, 14.738], [-7.418, 5.538, 15.316], [-1.831, 5.534, 15.321], [-10.168, 5.526, 15.407], [-12.998, 5.525, 15.416], [-4.63, 5.545, 15.429], [-8.805, 0.908, 16.085], [-0.453, 0.906, 16.089], [-6.022, 0.908, 16.119], [-3.226, 0.908, 16.123], [-11.581, 0.926, 16.146], [-4.629, 2.866, 16.718], [-10.182, 2.861, 16.722], [-12.986, 2.856, 16.734], [-1.841, 2.829, 16.723], [-7.409, 2.826, 16.73], [-6.032, 4.8, 17.346], [-8.785, 4.797, 17.348], [-11.582, 4.807, 17.361], [-0.469, 4.8, 17.354], [-3.223, 4.799, 17.343], [-7.415, 0.176, 18.026], [-10.179, 0.167, 18.037], [-12.985, 0.181, 18.025], [-1.845, 0.167, 18.045], [-4.628, 0.17, 18.019], [-6.014, 2.176, 18.663], [-8.804, 2.176, 18.669], [-11.575, 2.172, 18.664], [-0.458, 2.18, 18.663], [-3.239, 2.178, 18.66], [-7.408, 4.127, 19.34], [-10.195, 4.137, 19.337], [-12.969, 4.131, 19.33], [-1.85, 4.14, 19.346], [-4.629, 4.134, 19.336], [-6.015, 6.101, 19.97], [-8.799, 6.097, 19.981], [-11.588, 6.107, 19.979], [-0.447, 6.099, 19.977], [-3.244, 6.103, 19.979], [-7.408, 1.535, 20.606], [-10.181, 1.538, 20.633], [-12.978, 1.55, 20.59], [-1.842, 1.542, 20.602], [-4.64, 1.552, 20.604], [-6.03, 3.464, 21.338], [-8.788, 3.462, 21.316], [-11.591, 3.464, 21.315], [-0.452, 3.468, 21.32], [-3.235, 3.459, 21.308]]}}, {"contact_face": "(110)", "contact_strains_percent": [-1.3, -1.3], "area_angstrom2": 91.3, "formula": "Cd37Ga56Ni56Te41", "electron_barrier_eV": 0.15, "hole_barrier_eV": 1.1, "interface_energy_J_per_m2": 0.93, "k_mesh": [4, 2, 1], "largest_force_eV_per_angstrom": 0.076, "relaxation_settled": true, "thickest_mixed_layer_angstrom": 0.0, "contact_atoms": 112, "contact_atoms_over_3.6_angstrom_from_the_semiconductors": 81, "structure_from_the_learned_potential": {"lattice_angstrom": [[4.639, 6.561, 0.0], [-9.278, 6.561, 0.0], [-0.012, 0.532, 45.238]], "species": ["Ga", "Ga", "Ga", "Ga", "Ga", "Ga", "Ga", "Ga", "Ni", "Ni", "Ni", "Ni", "Ni", "Ni", "Ni", "Ni", "Ni", "Ni", "Ni", "Ni", "Ni", "Ni", "Ni", "Ga", "Ga", "Ni", "Ga", "Ga", "Ga", "Ga", "Ga", "Ga", "Te", "Te", "Te", "Cd", "Cd", "Te", "Te", "Cd", "Te", "Te", "Cd", "Cd", "Te", "Te", "Cd", "Te", "Cd", "Cd", "Te", "Te", "Te", "Cd", "Cd", "Cd", "Te", "Te", "Te", "Cd", "Cd", "Cd", "Te", "Te", "Te", "Cd", "Cd", "Cd", "Te", "Te", "Te", "Cd", "Cd", "Cd", "Te", "Te", "Te", "Cd", "Cd", "Cd", "Te", "Te", "Te", "Cd", "Cd", "Cd", "Te", "Te", "Te", "Cd", "Cd", "Cd", "Cd", "Cd", "Te", "Te", "Cd", "Te", "Cd", "Cd", "Te", "Te", "Te", "Cd", "Te", "Cd", "Te", "Cd", "Te", "Te", "Ga", "Ga", "Ga", "Ga", "Ga", "Ga", "Ni", "Ga", "Ga", "Ni", "Ni", "Ni", "Ni", "Ni", "Ni", "Ni", "Ni", "Ni", "Ni", "Ni", "Ni", "Ni", "Ni", "Ni", "Ga", "Ga", "Ga", "Ga", "Ga", "Ga", "Ga", "Ga", "Ni", "Ga", "Ni", "Ga", "Ni", "Ga", "Ni", "Ga", "Ni", "Ga", "Ni", "Ga", "Ni", "Ga", "Ni", "Ga", "Ni", "Ga", "Ni", "Ga", "Ni", "Ga", "Ni", "Ga", "Ni", "Ga", "Ni", "Ga", "Ni", "Ga", "Ni", "Ga", "Ni", "Ga", "Ni", "Ga", "Ni", "Ga", "Ni", "Ga", "Ni", "Ga", "Ni", "Ga", "Ni", "Ga", "Ni", "Ga"], "cartesian_positions_angstrom": [[-4.649, 8.013, -18.615], [0.067, 9.639, -18.599], [-2.296, 6.368, -18.579], [-4.656, 12.937, -18.576], [-2.322, 11.301, -18.558], [2.338, 8.02, -18.566], [-6.968, 9.664, -18.561], [0.022, 4.729, -18.552], [2.324, 5.552, -18.635], [-4.616, 5.539, -18.557], [-2.268, 3.916, -18.558], [-4.632, 10.479, -18.525], [-0.001, 7.189, -18.594], [-2.288, 8.838, -18.516], [-7.001, 7.203, -18.525], [0.012, 2.279, -18.554], [-1.015, 10.463, -16.657], [-3.532, 7.18, -16.655], [-5.799, 8.823, -16.596], [-3.555, 12.162, -16.53], [-1.128, 5.546, -16.509], [3.471, 7.231, -16.501], [1.258, 8.835, -16.472], [1.171, 6.373, -16.605], [-5.813, 11.312, -16.505], [1.161, 3.945, -16.431], [-5.786, 6.384, -16.48], [-3.514, 9.597, -16.456], [-3.448, 4.716, -16.413], [-1.12, 3.137, -16.447], [-8.158, 7.996, -16.435], [-1.084, 8.076, -16.449], [-2.254, 10.993, -14.538], [-2.366, 6.739, -14.45], [-6.944, 9.286, -14.329], [0.31, 5.254, -14.2], [4.516, 6.335, -14.208], [1.973, 7.97, -14.087], [-4.554, 5.116, -11.753], [-2.514, 3.195, -11.678], [-4.695, 11.717, -11.592], [-0.09, 4.752, -11.504], [2.374, 3.428, -11.289], [-2.251, 10.349, -11.138], [-2.334, 8.252, -9.291], [2.253, 8.219, -9.302], [-4.535, 6.447, -9.304], [-6.855, 8.148, -9.215], [-0.038, 6.588, -9.263], [-0.018, 0.154, -9.193], [-4.635, 4.914, -6.945], [-4.634, 11.505, -6.982], [-0.014, 4.912, -6.978], [-2.32, 9.851, -6.92], [-6.946, 9.864, -6.921], [-2.334, 3.273, -6.941], [-2.32, 8.201, -4.639], [-6.959, 8.201, -4.639], [-2.32, 1.64, -4.639], [-4.639, 6.561, -4.639], [-9.278, 6.561, -4.639], [0.0, 6.561, -4.639], [-4.639, 4.92, -2.32], [-4.639, 11.481, -2.32], [0.0, 4.92, -2.32], [-2.32, 9.841, -2.32], [-6.959, 9.841, -2.32], [-2.32, 3.28, -2.32], [-2.32, 8.201, 0.0], [-6.959, 8.201, 0.0], [-2.32, 1.64, 0.0], [-4.639, 6.561, 0.0], [-9.278, 6.561, 0.0], [0.0, 6.561, 0.0], [-4.639, 4.92, 2.32], [-4.639, 11.481, 2.32], [0.0, 4.92, 2.32], [-2.32, 9.841, 2.32], [-6.959, 9.841, 2.32], [-2.32, 3.28, 2.32], [-2.32, 8.201, 4.639], [-6.959, 8.201, 4.639], [-2.32, 1.64, 4.639], [-4.639, 6.561, 4.639], [-9.278, 6.561, 4.639], [0.0, 6.561, 4.639], [-4.651, 4.895, 6.938], [-4.618, 11.489, 6.963], [-0.005, 4.922, 6.966], [-2.324, 9.808, 6.977], [-6.942, 9.865, 6.926], [-2.322, 3.288, 6.933], [-0.083, 6.671, 9.195], [-9.215, 6.631, 9.221], [2.321, 8.158, 9.235], [-6.858, 8.186, 9.237], [-4.592, 6.405, 9.322], [-2.404, 8.239, 9.357], [2.406, 3.612, 11.177], [-2.41, 3.335, 11.428], [-0.046, 4.908, 11.463], [-4.556, 11.659, 11.621], [-4.616, 4.958, 11.7], [-2.227, 9.792, 11.766], [-2.412, 7.723, 13.941], [4.386, 6.582, 14.053], [-2.619, 1.805, 14.017], [-0.079, 5.824, 14.083], [-6.909, 9.924, 14.356], [-6.685, 5.417, 14.441], [-1.076, 8.651, 16.183], [-1.177, 3.71, 16.305], [1.13, 1.976, 16.304], [-5.682, 6.988, 16.343], [1.129, 6.928, 16.432], [-3.437, 5.276, 16.333], [1.056, 4.541, 16.323], [-3.438, 10.212, 16.376], [3.427, 5.279, 16.4], [-1.183, 1.221, 16.328], [-3.368, 7.764, 16.391], [-8.246, 6.119, 16.402], [-3.41, 2.821, 16.357], [-1.16, 6.127, 16.495], [-5.672, 9.366, 16.509], [-5.675, 4.444, 16.549], [0.003, 2.834, 18.372], [-6.956, 7.756, 18.356], [-0.001, 7.747, 18.455], [-2.242, 9.394, 18.406], [2.297, 6.105, 18.464], [-4.63, 6.1, 18.446], [-4.649, 11.039, 18.431], [-2.284, 4.452, 18.509], [2.302, 3.648, 18.418], [-2.304, 2.004, 18.426], [-0.018, 0.378, 18.436], [-6.961, 5.307, 18.439], [-2.312, 6.932, 18.457], [0.007, 5.273, 18.472], [-4.58, 8.563, 18.468], [-4.57, 3.634, 18.471], [-8.115, 6.103, 20.496], [-5.806, 6.927, 20.475], [-5.793, 9.384, 20.499], [-3.468, 10.2, 20.474], [-1.148, 1.176, 20.49], [1.171, 2.0, 20.459], [1.187, 4.458, 20.516], [3.493, 5.277, 20.498], [-3.458, 2.811, 20.508], [-1.13, 3.629, 20.507], [-1.158, 6.1, 20.524], [1.163, 6.92, 20.505], [-5.806, 4.464, 20.526], [-3.48, 5.276, 20.511], [-3.483, 7.73, 20.5], [-1.157, 8.566, 20.494], [-4.621, 11.008, 22.561], [-6.958, 5.281, 22.558], [-6.955, 7.737, 22.547], [-4.637, 8.555, 22.547], [2.333, 6.092, 22.552], [0.008, 0.353, 22.552], [0.019, 2.809, 22.554], [2.332, 3.634, 22.556], [-0.004, 7.742, 22.544], [-2.307, 1.991, 22.553], [-2.312, 4.453, 22.569], [0.01, 5.272, 22.561], [-2.322, 9.382, 22.55], [-4.634, 3.638, 22.558], [-4.647, 6.099, 22.559], [-2.322, 6.916, 22.556], [-5.792, 9.374, 24.594], [-3.47, 10.19, 24.641], [-8.108, 6.093, 24.608], [-5.806, 6.916, 24.634], [1.171, 4.45, 24.613], [3.499, 5.261, 24.608], [-1.16, 1.166, 24.603], [1.164, 1.99, 24.621], [-1.162, 6.091, 24.599], [1.153, 6.912, 24.592], [-3.474, 2.804, 24.6], [-1.149, 3.627, 24.62], [-3.485, 7.729, 24.593], [-1.17, 8.561, 24.613], [-5.798, 4.462, 24.608], [-3.475, 5.27, 24.621]]}, "structure_relaxed_in_r2scan": {"lattice_angstrom": [[4.639, 6.561, 0.0], [-9.278, 6.561, 0.0], [-0.006, 0.552, 45.296]], "species": ["Ga", "Ga", "Ga", "Ga", "Ga", "Ga", "Ga", "Ga", "Ni", "Ni", "Ni", "Ni", "Ni", "Ni", "Ni", "Ni", "Ni", "Ni", "Ni", "Ni", "Ni", "Ni", "Ni", "Ga", "Ga", "Ni", "Ga", "Ga", "Ga", "Ga", "Ga", "Ga", "Te", "Te", "Te", "Cd", "Cd", "Te", "Te", "Cd", "Te", "Te", "Cd", "Cd", "Te", "Te", "Cd", "Te", "Cd", "Cd", "Te", "Te", "Te", "Cd", "Cd", "Cd", "Te", "Te", "Te", "Cd", "Cd", "Cd", "Te", "Te", "Te", "Cd", "Cd", "Cd", "Te", "Te", "Te", "Cd", "Cd", "Cd", "Te", "Te", "Te", "Cd", "Cd", "Cd", "Te", "Te", "Te", "Cd", "Cd", "Cd", "Te", "Te", "Te", "Cd", "Cd", "Cd", "Cd", "Cd", "Te", "Te", "Cd", "Te", "Cd", "Cd", "Te", "Te", "Te", "Cd", "Te", "Cd", "Te", "Cd", "Te", "Te", "Ga", "Ga", "Ga", "Ga", "Ga", "Ga", "Ni", "Ga", "Ga", "Ni", "Ni", "Ni", "Ni", "Ni", "Ni", "Ni", "Ni", "Ni", "Ni", "Ni", "Ni", "Ni", "Ni", "Ni", "Ga", "Ga", "Ga", "Ga", "Ga", "Ga", "Ga", "Ga", "Ni", "Ga", "Ni", "Ga", "Ni", "Ga", "Ni", "Ga", "Ni", "Ga", "Ni", "Ga", "Ni", "Ga", "Ni", "Ga", "Ni", "Ga", "Ni", "Ga", "Ni", "Ga", "Ni", "Ga", "Ni", "Ga", "Ni", "Ga", "Ni", "Ga", "Ni", "Ga", "Ni", "Ga", "Ni", "Ga", "Ni", "Ga", "Ni", "Ga", "Ni", "Ga", "Ni", "Ga", "Ni", "Ga", "Ni", "Ga"], "cartesian_positions_angstrom": [[-4.638, 8.003, -18.594], [0.07, 9.611, -18.632], [-2.285, 6.345, -18.574], [-4.611, 12.894, -18.686], [-2.324, 11.28, -18.568], [2.32, 8.018, -18.658], [-6.982, 9.676, -18.519], [0.048, 4.702, -18.529], [2.354, 5.569, -18.732], [-4.605, 5.512, -18.535], [-2.249, 3.892, -18.492], [-4.659, 10.455, -18.512], [0.018, 7.15, -18.565], [-2.293, 8.817, -18.515], [-6.966, 7.203, -18.555], [-0.008, 2.261, -18.658], [-0.964, 10.402, -16.676], [-3.55, 7.18, -16.643], [-5.844, 8.805, -16.502], [-3.635, 12.169, -16.55], [-1.078, 5.501, -16.497], [3.487, 7.173, -16.718], [1.332, 8.758, -16.457], [1.23, 6.287, -16.599], [-5.843, 11.292, -16.47], [1.219, 3.843, -16.14], [-5.802, 6.346, -16.486], [-3.513, 9.597, -16.455], [-3.415, 4.684, -16.395], [-1.07, 3.082, -16.413], [-8.177, 8.002, -16.585], [-1.059, 8.032, -16.438], [-2.246, 11.092, -14.595], [-2.372, 6.655, -14.449], [-7.088, 8.942, -14.151], [0.32, 5.28, -14.134], [4.618, 6.71, -14.214], [1.982, 8.027, -14.01], [-4.608, 5.159, -11.722], [-2.565, 3.236, -11.703], [-4.686, 11.749, -11.661], [-0.109, 4.742, -11.432], [2.39, 3.442, -11.388], [-2.287, 10.371, -11.128], [-2.342, 8.255, -9.292], [2.253, 8.239, -9.304], [-4.584, 6.485, -9.28], [-6.889, 8.191, -9.242], [-0.03, 6.597, -9.275], [-0.03, 0.131, -9.252], [-4.637, 4.917, -6.933], [-4.638, 11.521, -6.985], [-0.015, 4.929, -6.965], [-2.33, 9.853, -6.939], [-6.953, 9.866, -6.946], [-2.327, 3.276, -6.958], [-2.32, 8.201, -4.639], [-6.959, 8.201, -4.639], [-2.32, 1.64, -4.639], [-4.639, 6.561, -4.639], [-9.278, 6.561, -4.639], [0.0, 6.561, -4.639], [-4.639, 4.92, -2.32], [-4.639, 11.481, -2.32], [0.0, 4.92, -2.32], [-2.32, 9.841, -2.32], [-6.959, 9.841, -2.32], [-2.32, 3.28, -2.32], [-2.32, 8.201, 0.0], [-6.959, 8.201, 0.0], [-2.32, 1.64, 0.0], [-4.639, 6.561, 0.0], [-9.278, 6.561, 0.0], [0.0, 6.561, 0.0], [-4.639, 4.92, 2.32], [-4.639, 11.481, 2.32], [0.0, 4.92, 2.32], [-2.32, 9.841, 2.32], [-6.959, 9.841, 2.32], [-2.32, 3.28, 2.32], [-2.32, 8.201, 4.639], [-6.959, 8.201, 4.639], [-2.32, 1.64, 4.639], [-4.639, 6.561, 4.639], [-9.278, 6.561, 4.639], [0.0, 6.561, 4.639], [-4.641, 4.899, 6.922], [-4.618, 11.489, 6.95], [0.001, 4.926, 6.958], [-2.318, 9.814, 6.983], [-6.944, 9.856, 6.947], [-2.316, 3.286, 6.948], [-0.097, 6.665, 9.207], [-9.223, 6.62, 9.222], [2.319, 8.153, 9.23], [-6.861, 8.181, 9.246], [-4.561, 6.426, 9.296], [-2.388, 8.268, 9.353], [2.416, 3.606, 11.201], [-2.403, 3.349, 11.418], [-0.035, 4.901, 11.454], [-4.542, 11.651, 11.6], [-4.6, 4.976, 11.66], [-2.192, 9.801, 11.832], [-2.455, 7.731, 13.876], [4.344, 6.584, 14.044], [-2.608, 1.814, 13.99], [-0.163, 5.862, 14.089], [-6.89, 9.97, 14.381], [-6.708, 5.427, 14.436], [-1.077, 8.621, 16.159], [-1.203, 3.713, 16.248], [1.149, 1.992, 16.305], [-5.679, 6.96, 16.344], [1.118, 6.933, 16.414], [-3.441, 5.273, 16.321], [1.005, 4.562, 16.307], [-3.416, 10.217, 16.354], [3.402, 5.244, 16.395], [-1.205, 1.229, 16.347], [-3.341, 7.749, 16.37], [-8.301, 6.14, 16.375], [-3.4, 2.794, 16.332], [-1.164, 6.111, 16.549], [-5.626, 9.33, 16.52], [-5.665, 4.417, 16.539], [-0.037, 2.838, 18.286], [-6.955, 7.752, 18.351], [-0.027, 7.742, 18.435], [-2.244, 9.374, 18.39], [2.29, 6.12, 18.426], [-4.64, 6.079, 18.459], [-4.649, 11.03, 18.399], [-2.284, 4.444, 18.487], [2.292, 3.643, 18.425], [-2.33, 2.01, 18.444], [-0.009, 0.373, 18.429], [-6.962, 5.296, 18.423], [-2.332, 6.92, 18.478], [0.015, 5.259, 18.519], [-4.583, 8.546, 18.484], [-4.58, 3.629, 18.473], [-8.108, 6.104, 20.482], [-5.809, 6.924, 20.48], [-5.809, 9.388, 20.56], [-3.478, 10.199, 20.456], [-1.141, 1.174, 20.479], [1.17, 2.006, 20.456], [1.198, 4.455, 20.6], [3.493, 5.271, 20.484], [-3.463, 2.81, 20.536], [-1.126, 3.63, 20.504], [-1.147, 6.102, 20.583], [1.171, 6.916, 20.509], [-5.818, 4.456, 20.563], [-3.479, 5.275, 20.508], [-3.488, 7.725, 20.52], [-1.164, 8.562, 20.492], [-4.612, 10.991, 22.575], [-6.95, 5.282, 22.549], [-6.93, 7.72, 22.585], [-4.632, 8.555, 22.589], [2.354, 6.074, 22.594], [0.025, 0.346, 22.528], [0.012, 2.8, 22.577], [2.337, 3.618, 22.617], [-0.008, 7.756, 22.554], [-2.31, 1.995, 22.54], [-2.325, 4.475, 22.586], [0.016, 5.27, 22.6], [-2.33, 9.4, 22.547], [-4.64, 3.647, 22.574], [-4.628, 6.108, 22.586], [-2.328, 6.937, 22.577], [-5.78, 9.368, 24.675], [-3.46, 10.196, 24.693], [-8.06, 6.091, 24.552], [-5.775, 6.908, 24.688], [1.173, 4.457, 24.669], [3.531, 5.248, 24.63], [-1.157, 1.174, 24.537], [1.181, 1.989, 24.636], [-1.182, 6.11, 24.581], [1.138, 6.923, 24.615], [-3.502, 2.804, 24.585], [-1.171, 3.649, 24.642], [-3.468, 7.727, 24.633], [-1.174, 8.565, 24.662], [-5.802, 4.471, 24.604], [-3.47, 5.269, 24.69]]}}, {"contact_face": "(100)", "contact_strains_percent": [-1.3, -6.9], "area_angstrom2": 91.3, "formula": "Cd33Ga60Ni51Te33", "electron_barrier_eV": 0.32, "hole_barrier_eV": 0.92, "interface_energy_J_per_m2": 1.16, "k_mesh": [4, 2, 1], "largest_force_eV_per_angstrom": 0.072, "relaxation_settled": true, "thickest_mixed_layer_angstrom": 0.0, "contact_atoms": 111, "contact_atoms_over_3.6_angstrom_from_the_semiconductors": 85, "structure_from_the_learned_potential": {"lattice_angstrom": [[4.639, 6.561, 0.0], [-9.278, 6.561, 0.0], [3.112, 1.273, 40.846]], "species": ["Ga", "Ga", "Ga", "Ga", "Ga", "Ga", "Ga", "Ga", "Ga", "Ga", "Ga", "Ga", "Ni", "Ni", "Ni", "Ni", "Ni", "Ni", "Ni", "Ni", "Ni", "Ni", "Ni", "Ni", "Ga", "Ga", "Ga", "Ga", "Ga", "Ga", "Ga", "Ga", "Ga", "Ga", "Ga", "Ga", "Ni", "Ni", "Cd", "Cd", "Cd", "Te", "Te", "Te", "Te", "Te", "Cd", "Cd", "Te", "Cd", "Te", "Te", "Te", "Cd", "Cd", "Cd", "Te", "Te", "Te", "Cd", "Cd", "Cd", "Te", "Te", "Te", "Cd", "Cd", "Cd", "Te", "Te", "Te", "Cd", "Cd", "Cd", "Te", "Te", "Te", "Cd", "Cd", "Cd", "Te", "Te", "Te", "Cd", "Cd", "Cd", "Te", "Te", "Te", "Cd", "Cd", "Cd", "Te", "Cd", "Cd", "Cd", "Te", "Te", "Te", "Te", "Te", "Cd", "Cd", "Cd", "Ni", "Ga", "Ga", "Ga", "Ga", "Ga", "Ga", "Ga", "Ga", "Ga", "Ga", "Ga", "Ga", "Ni", "Ni", "Ni", "Ni", "Ni", "Ni", "Ni", "Ni", "Ni", "Ni", "Ni", "Ni", "Ga", "Ga", "Ga", "Ga", "Ga", "Ga", "Ga", "Ga", "Ga", "Ga", "Ga", "Ga", "Ni", "Ni", "Ni", "Ni", "Ni", "Ni", "Ni", "Ni", "Ni", "Ni", "Ni", "Ni", "Ga", "Ga", "Ga", "Ga", "Ga", "Ga", "Ga", "Ga", "Ga", "Ga", "Ga", "Ga", "Ni", "Ni", "Ni", "Ni", "Ni", "Ni", "Ni", "Ni", "Ni", "Ni", "Ni", "Ni"], "cartesian_positions_angstrom": [[0.12, 1.939, -17.391], [-5.168, 8.968, -17.37], [1.66, 4.171, -17.377], [-6.719, 6.766, -17.359], [3.208, 6.305, -17.37], [0.865, 7.944, -17.351], [-3.629, 11.174, -17.364], [-2.226, 3.647, -17.346], [-1.398, 9.574, -17.338], [-4.455, 5.208, -17.338], [-0.674, 5.777, -17.335], [-2.917, 7.35, -17.318], [-7.168, 8.748, -16.057], [-1.843, 1.675, -15.937], [-5.621, 10.926, -15.943], [-8.715, 6.561, -15.918], [-4.141, 3.294, -15.818], [-1.006, 7.67, -15.774], [-0.229, 3.862, -15.818], [-3.293, 9.258, -15.755], [-4.832, 7.1, -15.718], [-6.366, 4.907, -15.69], [-2.567, 5.523, -15.655], [1.251, 6.066, -15.685], [-2.157, 3.488, -14.371], [-3.732, 11.208, -14.346], [3.206, 6.315, -14.35], [1.76, 4.058, -14.345], [0.146, 1.956, -14.359], [-1.36, 9.523, -14.203], [-5.312, 9.062, -14.272], [-6.791, 6.93, -14.275], [-4.532, 5.216, -14.177], [-0.567, 5.79, -14.165], [0.945, 7.983, -14.107], [-2.92, 7.45, -14.023], [-8.775, 6.593, -13.067], [-2.514, 5.324, -12.897], [-7.439, 8.947, -12.063], [-2.704, 2.717, -11.759], [-2.202, 9.453, -11.682], [-0.329, 4.888, -11.542], [-4.52, 11.259, -11.501], [-4.627, 4.976, -11.413], [-6.981, 8.306, -9.346], [2.344, 8.066, -9.288], [-9.16, 6.515, -9.286], [-0.024, 6.503, -9.238], [-2.255, 8.236, -9.176], [-4.63, 6.74, -9.174], [-4.612, 4.946, -6.974], [-4.644, 11.481, -6.949], [-0.037, 4.877, -6.934], [-2.3, 9.914, -6.879], [-6.974, 9.867, -6.932], [-2.341, 3.228, -6.994], [-2.32, 8.201, -4.639], [-6.959, 8.201, -4.639], [-2.32, 1.64, -4.639], [-4.639, 6.561, -4.639], [-9.278, 6.561, -4.639], [0.0, 6.561, -4.639], [-4.639, 4.92, -2.32], [-4.639, 11.481, -2.32], [0.0, 4.92, -2.32], [-2.32, 9.841, -2.32], [-6.959, 9.841, -2.32], [-2.32, 3.28, -2.32], [-2.32, 8.201, 0.0], [-6.959, 8.201, 0.0], [-2.32, 1.64, 0.0], [-4.639, 6.561, 0.0], [-9.278, 6.561, 0.0], [0.0, 6.561, 0.0], [-4.639, 4.92, 2.32], [-4.639, 11.481, 2.32], [0.0, 4.92, 2.32], [-2.32, 9.841, 2.32], [-6.959, 9.841, 2.32], [-2.32, 3.28, 2.32], [-2.32, 8.201, 4.639], [-6.959, 8.201, 4.639], [-2.32, 1.64, 4.639], [-4.639, 6.561, 4.639], [-9.278, 6.561, 4.639], [0.0, 6.561, 4.639], [-4.662, 4.884, 6.937], [-4.635, 11.493, 6.974], [-0.0, 4.935, 6.958], [-2.342, 9.81, 6.976], [-6.959, 9.897, 6.893], [-2.32, 3.306, 6.933], [-6.934, 8.184, 9.167], [-0.007, 0.089, 9.237], [-4.63, 6.547, 9.215], [0.125, 6.566, 9.272], [-2.282, 8.119, 9.281], [-2.306, 1.748, 9.341], [-4.792, 11.392, 11.428], [0.026, 4.776, 11.502], [-4.88, 4.892, 11.504], [-2.565, 9.53, 11.669], [-7.029, 9.409, 11.67], [-2.858, 2.611, 11.98], [0.496, 6.745, 12.989], [-7.571, 7.675, 13.915], [-3.659, 8.157, 14.017], [-5.206, 5.92, 13.995], [-4.478, 11.957, 14.02], [2.484, 7.116, 14.179], [-0.677, 2.7, 14.245], [-1.423, 6.49, 14.296], [0.16, 8.674, 14.308], [-6.016, 9.735, 14.206], [0.925, 4.828, 14.302], [-2.853, 4.222, 14.342], [-2.129, 10.217, 14.263], [-7.18, 5.723, 15.414], [-0.173, 0.709, 15.573], [-3.377, 6.24, 15.612], [2.929, 5.124, 15.638], [-5.613, 7.809, 15.619], [-4.872, 4.043, 15.737], [-4.111, 10.055, 15.699], [1.33, 2.902, 15.751], [0.576, 6.742, 15.877], [-0.96, 4.547, 15.916], [-1.806, 8.395, 15.897], [-2.52, 2.355, 16.014], [-7.531, 7.516, 17.19], [-5.304, 5.963, 17.225], [-4.425, 11.963, 17.219], [-2.214, 10.392, 17.234], [-6.0, 9.736, 17.226], [-3.767, 8.126, 17.246], [2.589, 6.947, 17.305], [-2.978, 4.352, 17.313], [-1.42, 6.485, 17.327], [1.031, 4.802, 17.318], [-0.516, 2.562, 17.318], [0.133, 8.678, 17.348], [-3.394, 6.252, 18.862], [-0.966, 4.541, 18.771], [1.419, 2.855, 18.815], [-5.655, 7.845, 18.85], [-4.953, 4.091, 18.796], [-2.497, 2.352, 18.778], [-0.117, 0.666, 18.897], [-7.195, 5.678, 18.903], [-1.858, 8.452, 18.793], [0.605, 6.712, 18.825], [2.961, 5.055, 18.868], [-4.113, 10.058, 18.81], [-3.709, 8.142, 20.406], [-1.376, 6.473, 20.29], [0.951, 4.805, 20.349], [-6.004, 9.746, 20.465], [-5.253, 5.928, 20.432], [-2.919, 4.273, 20.304], [-0.594, 2.658, 20.348], [-7.541, 7.579, 20.479], [-2.16, 10.3, 20.419], [0.165, 8.678, 20.283], [2.503, 7.022, 20.344], [-4.455, 11.912, 20.479], [-3.249, 6.167, 21.879], [-1.016, 4.583, 21.918], [1.264, 2.97, 21.991], [-5.583, 7.82, 21.991], [-4.791, 3.964, 21.927], [-2.56, 2.382, 21.905], [-0.275, 0.777, 21.915], [-7.144, 5.637, 22.003], [-1.692, 8.34, 21.898], [0.537, 6.768, 21.827], [2.809, 5.161, 21.963], [-4.045, 10.0, 22.018]]}, "structure_relaxed_in_r2scan": {"lattice_angstrom": [[4.639, 6.561, 0.0], [-9.278, 6.561, 0.0], [3.112, 1.273, 40.881]], "species": ["Ga", "Ga", "Ga", "Ga", "Ga", "Ga", "Ga", "Ga", "Ga", "Ga", "Ga", "Ga", "Ni", "Ni", "Ni", "Ni", "Ni", "Ni", "Ni", "Ni", "Ni", "Ni", "Ni", "Ni", "Ga", "Ga", "Ga", "Ga", "Ga", "Ga", "Ga", "Ga", "Ga", "Ga", "Ga", "Ga", "Ni", "Ni", "Cd", "Cd", "Cd", "Te", "Te", "Te", "Te", "Te", "Cd", "Cd", "Te", "Cd", "Te", "Te", "Te", "Cd", "Cd", "Cd", "Te", "Te", "Te", "Cd", "Cd", "Cd", "Te", "Te", "Te", "Cd", "Cd", "Cd", "Te", "Te", "Te", "Cd", "Cd", "Cd", "Te", "Te", "Te", "Cd", "Cd", "Cd", "Te", "Te", "Te", "Cd", "Cd", "Cd", "Te", "Te", "Te", "Cd", "Cd", "Cd", "Te", "Cd", "Cd", "Cd", "Te", "Te", "Te", "Te", "Te", "Cd", "Cd", "Cd", "Ni", "Ga", "Ga", "Ga", "Ga", "Ga", "Ga", "Ga", "Ga", "Ga", "Ga", "Ga", "Ga", "Ni", "Ni", "Ni", "Ni", "Ni", "Ni", "Ni", "Ni", "Ni", "Ni", "Ni", "Ni", "Ga", "Ga", "Ga", "Ga", "Ga", "Ga", "Ga", "Ga", "Ga", "Ga", "Ga", "Ga", "Ni", "Ni", "Ni", "Ni", "Ni", "Ni", "Ni", "Ni", "Ni", "Ni", "Ni", "Ni", "Ga", "Ga", "Ga", "Ga", "Ga", "Ga", "Ga", "Ga", "Ga", "Ga", "Ga", "Ga", "Ni", "Ni", "Ni", "Ni", "Ni", "Ni", "Ni", "Ni", "Ni", "Ni", "Ni", "Ni"], "cartesian_positions_angstrom": [[0.092, 1.961, -17.394], [-5.141, 8.949, -17.385], [1.631, 4.193, -17.392], [-6.679, 6.728, -17.375], [3.178, 6.32, -17.378], [0.85, 7.922, -17.366], [-3.596, 11.156, -17.382], [-2.227, 3.674, -17.357], [-1.408, 9.588, -17.35], [-4.466, 5.214, -17.338], [-0.663, 5.771, -17.338], [-2.928, 7.343, -17.322], [-7.161, 8.723, -16.111], [-1.89, 1.701, -15.965], [-5.606, 10.926, -15.986], [-8.694, 6.557, -15.954], [-4.142, 3.296, -15.838], [-1.018, 7.654, -15.779], [-0.239, 3.872, -15.798], [-3.285, 9.247, -15.735], [-4.822, 7.093, -15.685], [-6.348, 4.888, -15.645], [-2.579, 5.536, -15.626], [1.224, 6.08, -15.605], [-2.16, 3.484, -14.362], [-3.742, 11.205, -14.372], [3.215, 6.327, -14.38], [1.782, 4.021, -14.406], [0.138, 1.95, -14.381], [-1.347, 9.507, -14.198], [-5.341, 9.064, -14.298], [-6.782, 6.91, -14.26], [-4.526, 5.194, -14.158], [-0.576, 5.792, -14.12], [0.927, 8.008, -14.086], [-2.922, 7.459, -13.976], [-8.781, 6.58, -13.092], [-2.522, 5.32, -12.882], [-7.495, 8.883, -12.098], [-2.711, 2.708, -11.754], [-2.19, 9.472, -11.66], [-0.332, 4.872, -11.509], [-4.544, 11.248, -11.532], [-4.622, 4.97, -11.387], [-6.967, 8.321, -9.34], [2.352, 8.052, -9.272], [-9.133, 6.51, -9.333], [-0.023, 6.502, -9.235], [-2.255, 8.229, -9.149], [-4.633, 6.745, -9.165], [-4.613, 4.948, -6.958], [-4.643, 11.501, -6.956], [-0.032, 4.882, -6.917], [-2.307, 9.924, -6.887], [-6.969, 9.874, -6.941], [-2.339, 3.231, -7.01], [-2.32, 8.201, -4.639], [-6.959, 8.201, -4.639], [-2.32, 1.64, -4.639], [-4.639, 6.561, -4.639], [-9.278, 6.561, -4.639], [0.0, 6.561, -4.639], [-4.639, 4.92, -2.32], [-4.639, 11.481, -2.32], [0.0, 4.92, -2.32], [-2.32, 9.841, -2.32], [-6.959, 9.841, -2.32], [-2.32, 3.28, -2.32], [-2.32, 8.201, 0.0], [-6.959, 8.201, 0.0], [-2.32, 1.64, 0.0], [-4.639, 6.561, 0.0], [-9.278, 6.561, 0.0], [0.0, 6.561, 0.0], [-4.639, 4.92, 2.32], [-4.639, 11.481, 2.32], [0.0, 4.92, 2.32], [-2.32, 9.841, 2.32], [-6.959, 9.841, 2.32], [-2.32, 3.28, 2.32], [-2.32, 8.201, 4.639], [-6.959, 8.201, 4.639], [-2.32, 1.64, 4.639], [-4.639, 6.561, 4.639], [-9.278, 6.561, 4.639], [0.0, 6.561, 4.639], [-4.661, 4.884, 6.919], [-4.637, 11.492, 6.961], [-0.002, 4.953, 6.964], [-2.343, 9.809, 6.988], [-6.968, 9.901, 6.902], [-2.315, 3.312, 6.94], [-6.942, 8.17, 9.14], [-0.021, 0.082, 9.234], [-4.637, 6.53, 9.214], [0.146, 6.566, 9.311], [-2.286, 8.093, 9.258], [-2.294, 1.763, 9.331], [-4.796, 11.365, 11.407], [0.019, 4.775, 11.534], [-4.91, 4.87, 11.479], [-2.569, 9.502, 11.665], [-7.041, 9.391, 11.658], [-2.858, 2.569, 12.017], [0.503, 6.748, 12.99], [-7.585, 7.693, 13.862], [-3.665, 8.18, 14.009], [-5.22, 5.911, 13.949], [-4.485, 11.937, 13.985], [2.483, 7.097, 14.168], [-0.701, 2.724, 14.271], [-1.404, 6.512, 14.311], [0.16, 8.66, 14.334], [-6.014, 9.723, 14.225], [0.912, 4.843, 14.332], [-2.831, 4.197, 14.354], [-2.141, 10.206, 14.274], [-7.198, 5.746, 15.338], [-0.152, 0.708, 15.496], [-3.4, 6.249, 15.508], [2.949, 5.112, 15.591], [-5.612, 7.784, 15.588], [-4.872, 4.059, 15.689], [-4.11, 10.07, 15.719], [1.344, 2.898, 15.748], [0.587, 6.742, 15.934], [-0.96, 4.574, 15.94], [-1.831, 8.427, 15.931], [-2.52, 2.339, 16.053], [-7.533, 7.5, 17.177], [-5.289, 5.962, 17.219], [-4.437, 11.98, 17.22], [-2.21, 10.424, 17.25], [-5.998, 9.748, 17.233], [-3.782, 8.102, 17.243], [2.633, 6.922, 17.307], [-3.003, 4.38, 17.321], [-1.453, 6.505, 17.339], [1.064, 4.785, 17.324], [-0.499, 2.546, 17.317], [0.109, 8.703, 17.363], [-3.404, 6.256, 18.942], [-0.959, 4.539, 18.745], [1.432, 2.835, 18.797], [-5.664, 7.847, 18.843], [-4.966, 4.115, 18.824], [-2.492, 2.35, 18.751], [-0.106, 0.652, 18.948], [-7.198, 5.688, 18.934], [-1.899, 8.478, 18.797], [0.632, 6.691, 18.805], [2.968, 5.057, 18.95], [-4.123, 10.067, 18.79], [-3.731, 8.167, 20.428], [-1.36, 6.47, 20.267], [0.936, 4.79, 20.351], [-6.005, 9.733, 20.497], [-5.273, 5.942, 20.465], [-2.903, 4.251, 20.308], [-0.599, 2.674, 20.35], [-7.528, 7.597, 20.515], [-2.17, 10.301, 20.443], [0.168, 8.682, 20.267], [2.485, 7.044, 20.351], [-4.442, 11.892, 20.507], [-3.234, 6.162, 21.816], [-1.023, 4.594, 21.952], [1.237, 2.993, 22.034], [-5.573, 7.816, 22.061], [-4.779, 3.952, 21.93], [-2.567, 2.382, 21.946], [-0.287, 0.779, 21.871], [-7.156, 5.641, 22.028], [-1.676, 8.319, 21.887], [0.524, 6.768, 21.809], [2.787, 5.178, 21.942], [-4.038, 9.994, 22.078]]}}], "notes_on_the_results": {"notes": ["in cell 2 the two interfaces together are rich in the semiconductor's anions, as the search could choose among a face's endings and add atoms; a real contact with fewer to draw on could have another barrier", "at electron barriers under 0.12 eV the Fermi level is inside r²SCAN's own conduction band, whose electrons may hold the barrier up", "the search could add or remove atoms at the chemical potentials given, as if from a reservoir, and the interface energy includes what that gained; had the two crystals been their only source, with pure elements left over, the same cells would give 1.22 J/m², or less if those elements reacted in turn", "the calculated gap is 0.2 to 0.4 eV narrower than the measured one"]}, "run_times": ["structure search with the learned potential PET-MAD, 6 runs (130 to 202 atoms): 647 to 858 s each on 16 vCPUs (AMD EPYC, Intel Xeon).", "r²SCAN relaxation in our DFT code (167 atoms): 330 s on 16 vCPUs (AMD EPYC).", "r²SCAN single point in our DFT code (167 atoms): 909 s on 60 vCPUs (Intel Xeon).", "r²SCAN relaxation in our DFT code, 2 runs (177 to 190 atoms): 310 to 418 s each on 60 vCPUs (Intel Xeon).", "r²SCAN single point in our DFT code, 2 runs (177 to 190 atoms): 194 to 336 s each on 60 vCPUs (Intel Xeon)."]}